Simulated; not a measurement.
{"formula": "Ca2RhNbO6", "space_group": "P2_1/c", "property": "band gap under pressure", "method": {"name": "r²SCAN, from cells of slightly less and more volume with the shape and atoms relaxed, at 0 K", "program": "dft", "known_error": "In our tests of r²SCAN on nine mostly stiff crystals without moments, the gap's dE/d ln V was on average 1.0 eV from the measured one and its dE/dP 7 meV per GPa, though a soft crystal's error per GPa can be many times that."}, "notes": ["The remaining notes are on the crystal's structure and ground state.", "In our tests on compounds of Rh, Ir, Pd, Pt or Au with oxygen or a halogen, the gap in r²SCAN was typically 30 to 50% narrower than HSE06's, which may itself be too wide."], "structure": {"cell": {"a": 5.419, "b": 5.578, "c": 9.404, "beta": 124.6}, "sites": [["Ca", "4e", 0.2341, 0.0534, 0.7476], ["Rh", "2a", 0, 0, 0], ["Nb", "2d", 0.5, 0, 0.5], ["O", "4e", 0.1598, 0.2, 0.455], ["O", "4e", 0.2523, 0.7093, 0.4504], ["O", "4e", 0.3456, 0.0276, 0.253]], "relaxed_in": "r²SCAN", "starting_structure": "a calculated one from the Alexandria database"}, "values": {"gap_slope_with_pressure_meV_per_GPa": 11.7, "gap_slope_with_log_volume_eV": -2.18, "least_direct_gap_slope_with_log_volume_eV": -2.09, "hydrostatic_bulk_modulus_GPa": 186}, "ground_state": {"method": "r²SCAN", "program": "dft", "energy_above_hull_meV_per_atom": 0, "band_gap_eV": 1.36, "magnetic_order": "none"}, "notes_on_the_results": {"notes": ["With 2% less and more volume (steps of 0.02 in ln V), and the shape and atoms relaxed, the pressure changes by +3.87 and −3.55 GPa, which is a bulk modulus of 186 GPa. Each 1% of volume changes a by 0.36%, b by 0.29% and c by 0.38%, and the angles too.", "The r²SCAN gap changes by +44 meV when squeezed and by −43 meV when stretched, so dE/d ln V is −2.18 eV and dE/dP is 11.7 meV per GPa.", "The least direct gap changes by +42 meV when squeezed and by −42 meV when stretched, so its dE/d ln V is −2.09 eV and its dE/dP is 11.2 meV per GPa."]}, "run_times": {"this_property": ["r²SCAN relaxation in a fixed cell, 7 runs (20 atoms, 168 k-points): from 11 s (2 steps) to 23 s (4 steps) on 16 vCPUs (AMD EPYC), summing to 2.0 min.", "r²SCAN single point with band energies, 3 runs (20 atoms, 36 k-points): from 8 s to 9 s (both of those: bands at 68 k-points) on 16 vCPUs (AMD EPYC), summing to 25 s.", "Together these used 39 vCPU-minutes."]}}